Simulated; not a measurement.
{"formula": "W2Co3Rh3", "space_group": "Amm2", "property": "magnetocrystalline anisotropy and orbital moments", "method": {"name": "r²SCAN with spin–orbit coupling, in the projected form, by second variation, summed by tetrahedra, without the spins' canting", "program": "dft", "known_error": "On 20 ferromagnetic metals in our tests, given their measured structures and orders, it had the measured easy direction for 16 and the anisotropy constant within a factor of two for 10, but another order can reverse its sign. r²SCAN has no unique form for spins that can tilt. On 60 random magnets with small cells, in the DFT code but with smearing, older PAW data and coarser k-meshes, the spin–orbit part in its multicollinear form, which we trust less, differed from the projected form's by a median of 21%, and had the other sign for 6."}, "notes": ["With so heavy an element, second variation can be a third off a self-consistent result.", "The anisotropy is for 0 K, and includes the dipolar energy. We haven't tested the orbital moments against measurements.", "The remaining notes are on the crystal's structure and ground state.", "r²SCAN puts the magnetic metals Cr, Fe and Co too low in energy beside many of their compounds, so one that has been made can seem unstable, most of all where that element is among its competing phases.", "r²SCAN can give a metal moments that are too large, or that the real one lacks, and can choose the wrong order."], "structure": {"cell": {"a": 4.27, "b": 5.331, "c": 9.126}, "sites": [["W", "2a", 0, 0, 0], ["W", "2b", 0.5, 0, 0.3356], ["Co", "2a", 0, 0, 0.4964], ["Co", "4e", 0.5, 0.2457, 0.5784], ["Rh", "2b", 0.5, 0, 0.8312], ["Rh", "4d", 0, 0.2487, 0.7419]], "relaxed_in": "r²SCAN", "starting_structure": "a calculated one from the Open Quantum Materials Database"}, "values": {"anisotropy_constant_MJ_per_m3": 0.51, "anisotropy_energy_meV_per_magnetic_atom": 0.11, "easy_axis": "c", "hard_axis": "a", "direction_is_clear_of_the_k_point_error": true, "orbital_moments_μB": {"spins along c": {"W1": 0.015, "W2": 0.001, "Co1": 0.068, "Co2": 0.069, "Rh1": 0.002, "Rh2": 0.007}, "spins along b": {"W1": 0.004, "W2": 0.004, "Co1": 0.059, "Co2": 0.075, "Rh1": -0.001, "Rh2": 0.005}}}, "ground_state": {"method": "r²SCAN", "program": "dft", "energy_above_hull_meV_per_atom": 83, "magnetic_order": "antiferromagnetic"}, "notes_on_the_results": {"notes": ["In the calculated order, spins are parallel out to 4.27 Å, and opposed in all of the Co2–Co2 pairs at 4.56 Å and in all of the Co1–Co2 pairs at 4.58 Å. An element's sites are numbered as they come in the structure. The real crystal's pattern can be another.", "Spin–orbit coupling is added to the collinear state by second variation. In r²SCAN the spin moments within atomic spheres are W1 ±0.09, W2 ±0.04, Co1 ±1.34, Co2 ±1.50, Rh1 ±0.05, Rh2 ±0.09 μB.", "The easiest direction is c. Spins along b cost 0.110 meV per magnetic atom more, and along a, the hardest, 0.212. The barrier between the first two is K = 0.51 MJ/m³, to within about 0.20 from the k-points and how they are summed.", "In meV per magnetic atom, the energy along b less that along c is made of +0.051 from spin–orbit coupling in second variation with smearing, +0.086 from removing the smearing and −0.027 from the dipolar fields between the atoms (without a sample's shape). Half the change in each element's spin–orbit energy is W +0.097, Co −0.032, Rh −0.009. That splits what two elements cause together equally between them, and would add up to the first part if second order were exact. The shares leave out what removing the smearing adds, so they are at best a rough guide to which element causes the anisotropy.", "Orbital moments are means over a site's atoms, projected on orthogonalised (Löwdin) atomic orbitals, in second variation, and positive where parallel to the atom's spin.", "The dipolar part is summed over the spin density of the run without spin–orbit coupling. It leaves out each atom's field on itself, taking an atom to be all the points that lie nearest to it.", "In its projected form, r²SCAN sees the spin density only along the direction that is being tested, so a tilt of the spins away from that direction has no exchange field. Symmetry lets the spins cant when they lie along some of these directions. The projected form leaves out the energy of that canting, which can exceed the whole anisotropy, and reverse its sign.", "The finest k-mesh has 5,832 points. The directions' energies are summed on it by tetrahedra, which have no smearing but converge more slowly with the k-mesh. The density, the spin and orbital moments and the elements' shares have a Gaussian smearing of 0.1 eV. The PAW data and the cutoff, of 561 eV, are the defaults of the DFT code."]}, "run_times": {"this_property": ["r²SCAN single point (16 atoms, 216 k-points, spin-polarised): 68 s on 8 vCPUs (Intel Xeon).", "NumPy and SciPy, dipolar sum over the spin density: 7 s on 8 vCPUs (Intel Xeon).", "r²SCAN single point with force-theorem magnetic anisotropy, continued from the converged state, 2 runs (16 atoms, 216 k-points, spin-polarised): 14 min (1,728-point k-mesh for the non-self-consistent bands) and 29 min (5,832-point k-mesh for the non-self-consistent bands) on 8 vCPUs (Intel Xeon).", "Together these used 5.9 vCPU-hours."]}}